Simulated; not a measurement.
{"formula": "Rb2TeI6", "space_group": "P4/mnc", "property": "large polarons", "method": {"name": "r²SCAN+rVV10, by Fröhlich's model and Feynman's solution of it, from the band masses, the Born charges and the vibrations at Γ, with the response to a field in r²SCAN", "program": "dft", "known_error": "In our tests on six simple semiconductors and halides, the electrons' coupling lay within 20% of the value that follows from measurements in five (listed by Devreese, arXiv:cond-mat/0004497) and was half of it in CuCl (whose measured phonon we took from memory), and holes, edges of d or f bands and compounds of Pb, Bi or Po weren't tested."}, "notes": ["Spin–orbit coupling is left out. Where an edge is made of the levels of Te or I, other than s levels, it can change that carrier's mass severalfold, and the other values change with the mass.", "Masses are in electron masses, at the polar phonons' energy from each band edge, and α is the Fröhlich coupling. The model leaves out short-range forces, which can trap a carrier whatever its α.", "Here k is in the reciprocal vectors of the cell that is given.", "The remaining notes are on the crystal's structure and ground state.", "The gap of a halide in r²SCAN+rVV10 is typically 25 to 35% too narrow, by our tests.", "With spin–orbit coupling a gap in r²SCAN+rVV10 is usually too narrow, so it needn't be nearer the real one than the gap without."], "caution": "Some of these results are doubtful; see the notes after them.", "values": {"electron_frohlich_coupling": null, "electron_polaron_binding_meV": null, "electron_polaron_mass_m_e": null, "hole_frohlich_coupling": null, "hole_polaron_binding_meV": null, "hole_polaron_mass_m_e": null, "mean_longitudinal_polar_phonon_meV": null}, "structure": {"cell": {"a": 7.939, "c": 12.162}, "sites": [["Rb", "4d", 0, 0.5, 0.25], ["Te", "2a", 0, 0, 0], ["I", "4e", 0, 0, 0.2432], ["I", "8h", 0.2051, 0.3095, 0]], "relaxed_in": "r²SCAN+rVV10", "starting_structure": "a calculated one from the Materials Project"}, "ground_state": {"method": "r²SCAN+rVV10", "program": "dft", "energy_above_hull_meV_per_atom": 0, "magnetic_order": "none"}, "notes_on_the_results": {"notes": ["A polar vibration is so soft that the coupling depends on small errors in the forces. The lowest polar one lies at 20 cm⁻¹, and its kinetic energy is 47% Rb and 44% I. Adding (2.5 meV)² to the square of each vibration's energy changes the coupling by more than our limit of 8%.", "ε∞ is 5.30 and ε₀ is 10.2, and 1/ε∞ − 1/ε₀, as a mean over directions, is 0.0895. The longitudinal polar modes that screen most lie between 3 and 22 meV. One mean stands for them only roughly. Of all this, only ε∞ counts as a value.", "Electrons, at R: the conductivity mass is 0.48, and α uses ⟨√m⟩² = 0.48, over 2 bands. Summed over the polar modes, α is 2.42, and with a mean phonon of 10 meV the length √(ħ/2mω) is 27.6 Å. The polaron is bound by 26.1 meV, and its mass is 0.77. The bands' mixing, which is left out, would make the polaron heavier. None of these numbers for the electrons counts as a value, since they rest on that soft vibration.", "Holes, at A: the conductivity mass is 0.74, and α uses ⟨√m⟩² = 0.94, over 2 bands. Summed over the polar modes, α is 3.22, and with a mean phonon of 11 meV the length √(ħ/2mω) is 19.3 Å. The polaron is bound by 36.6 meV, and its mass is 2.0. With the band's anisotropy, the coupling is taken to add to the polaron's mass as α = 4.21 would in a round band. The bands' mixing, which is left out, would make the polaron heavier. By direction and band, the masses run from about 0.51 to 7.5 or more, so one mass stands for them only roughly. Another valley at a point near k = (0.12, 0.12, 0), 0.10 eV further from the gap, is left out. None of these numbers for the holes counts as a value, since they rest on that soft vibration.", "The lowest vibration at Γ, at 9i cm⁻¹, is too near zero to tell whether the crystal would distort.", "The remaining notes are on the crystal's structure and ground state.", "The ground state's band edges weren't searched for again with spin–orbit coupling, so its gap with that may be too wide."]}, "run_times": {"this_property": ["r²SCAN+rVV10 finite-difference Γ-point phonons with their ground state (18 atoms, 36 k-points): 2.6 min on 16 vCPUs (AMD EPYC).", "r²SCAN DFPT permittivity and Born charges with their ground state (18 atoms, 36 k-points, further k-points of its own for the field's response): 58 s on 16 vCPUs (Intel Xeon).", "r²SCAN+rVV10 single point with band energies, 4 runs (18 atoms, 18 k-points): from 9 s (bands at 11 k-points) to 24 s (bands at 56 k-points) on 16 vCPUs (AMD EPYC), summing to 68 s.", "Together these used 76 vCPU-minutes."]}}